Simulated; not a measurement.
{"material": "amorphous As₂₈Ge₂₁Te₂₉Se₂₂", "nominal_atomic_percent": {"As": 28.0, "Ge": 21.0, "Se": 22.0, "Te": 29.0}, "how_its_cells_were_made": "A learned potential (a NEP) cooled 6 melts of about 100 atoms (starting temperature 1200 K) at 0.7 K/ps, under 0.3 GPa, and another, PET-MAD, annealed them. VASP, in r²SCAN+rVV10 without spin, then relaxed each glass's atoms and volume at 0 K. The melts were cooled under a load, which was chosen to bring six trial glasses near their measured densities. So fast a quench leaves more disorder than a real glass has, and the composition may really crystallise or unmix.", "cell": "Number 2 of 6. One cell's values scatter about the glass's.", "atoms_in_the_cell": {"As": 28, "Ge": 21, "Se": 22, "Te": 29}, "structure": {"method": "A learned potential's quench, last relaxed in r²SCAN+rVV10 by our DFT code.", "cubic_cell_side_angstrom": 14.572, "positions_angstrom": {"As": [[11.13, 6.59, 7.79], [0.79, 7.71, 4.63], [13.59, 4.6, 14.41], [13.55, 12.82, 8.67], [2.41, 8.19, 6.44], [9.28, 1.57, 2.0], [5.83, 6.09, 12.09], [10.12, 2.12, 13.75], [7.67, 13.04, 13.22], [7.21, 7.49, 6.85], [6.59, 2.11, 4.39], [10.91, 8.33, 4.12], [6.14, 5.41, 1.04], [2.9, 11.29, 4.79], [2.47, 8.08, 12.09], [1.3, 10.4, 6.46], [7.59, 13.1, 2.13], [2.54, 8.28, 2.92], [2.82, 3.89, 1.69], [4.37, 2.56, 10.33], [9.5, 7.7, 2.19], [1.56, 9.2, 10.13], [4.06, 9.01, 4.76], [3.53, 5.25, 3.62], [7.49, 7.28, 3.56], [7.97, 11.66, 9.76], [11.5, 2.39, 1.23], [4.1, 12.96, 1.63]], "Ge": [[13.88, 10.31, 12.57], [10.1, 14.55, 3.68], [13.76, 8.41, 9.83], [12.88, 13.42, 6.43], [11.63, 9.54, 0.62], [4.59, 3.49, 4.91], [9.17, 8.11, 8.26], [6.92, 2.44, 6.83], [10.75, 1.74, 7.85], [13.78, 1.24, 13.94], [13.16, 6.65, 13.02], [5.79, 0.5, 10.12], [6.87, 9.51, 10.24], [5.46, 12.15, 12.54], [1.59, 1.18, 11.27], [12.84, 2.08, 10.64], [1.19, 13.46, 7.93], [12.33, 14.07, 10.65], [0.64, 2.37, 6.56], [1.42, 2.29, 2.95], [1.38, 5.34, 4.9]], "Se": [[5.9, 7.74, 1.79], [13.39, 6.2, 10.69], [8.53, 7.8, 10.54], [3.55, 12.31, 13.95], [0.29, 8.3, 13.63], [5.53, 9.77, 12.2], [4.39, 5.46, 13.87], [3.57, 1.67, 12.46], [12.68, 3.0, 8.41], [5.91, 0.08, 1.37], [2.12, 0.93, 8.85], [7.73, 9.1, 5.12], [8.17, 13.46, 4.51], [9.09, 11.6, 11.9], [9.42, 10.04, 1.48], [14.36, 3.61, 4.2], [0.29, 14.11, 12.36], [10.28, 14.46, 9.17], [1.14, 11.23, 11.34], [4.57, 13.06, 10.5], [0.35, 3.18, 11.26], [12.97, 11.45, 14.45]], "Te": [[8.59, 3.55, 3.56], [6.5, 0.03, 7.67], [11.09, 3.65, 11.86], [7.98, 5.72, 13.82], [9.02, 3.64, 7.77], [1.72, 10.78, 2.48], [10.85, 5.96, 5.27], [11.71, 1.16, 5.43], [11.57, 5.01, 1.47], [0.65, 13.6, 5.28], [1.43, 4.79, 7.42], [10.88, 7.81, 13.43], [3.05, 11.63, 8.01], [2.88, 5.88, 10.97], [11.35, 14.38, 13.8], [13.09, 8.24, 7.32], [0.76, 0.3, 1.48], [5.83, 11.18, 2.5], [6.58, 3.91, 10.8], [5.34, 8.54, 8.35], [13.05, 8.45, 2.52], [2.95, 1.41, 4.93], [9.71, 10.69, 8.08], [7.52, 0.79, 12.09], [11.59, 11.53, 5.17], [12.06, 10.11, 10.76], [1.01, 5.74, 1.18], [5.03, 4.15, 7.4], [11.94, 12.89, 2.84]]}}, "density": {"method": "The volume that VASP's r²SCAN+rVV10 gave after the learned potential's quench.", "known_error": "It was about 4% under the measured density in 32 chalcogenide glasses and films.", "g_per_cm3": 4.86}, "thermal_conductivity": {"method": "Calculated by the harmonic theory of Allen and Feldman, in r²SCAN+rVV10 without spin, by our plane-wave PAW DFT code. That relaxed the cell's atoms again at its volume, to 0.003 eV/Å, and found its force constants by perturbation theory, at 300 eV and Γ. They were interpolated to 4×4×4 wavevectors, with the long-ranged forces of the Born charges. A mode's diffusivity sums its couplings to the others by the heat flux, and we gave that sum's delta function a Gaussian's standard deviation of 0.36 meV, which is four spacings of the lower half of the modes. The modes have Bose–Einstein statistics, and the structure is frozen at every temperature. Anharmonicity, the long free paths of sound waves, any electrons' heat and a film's interfaces are left out.", "known_error": "It usually reads low, and it failed its check on changes. For about 35 chalcogenide glasses and films at room temperature, it gave a median of about 0.75 of the measured value, and 0.6 to 1.15 for eight in ten. Most bulk selenides read about 0.7, as did Ge₂Sb₂Te₅, the best-measured film, while one laboratory's films and two Te-rich glasses mostly read high. It followed the changes among bulk Ge–Ga–Se glasses, but among like tellurides it did worse than assuming none. Other temperatures are unchecked, and many such glasses soften or crystallise below 600 K.", "at_300_k_w_per_m_k": 0.13, "along_x_y_and_z_at_300_k_w_per_m_k": [0.131, 0.113, 0.147], "by_temperature_w_per_m_k": {"100 K": 0.119, "150 K": 0.125, "200 K": 0.128, "250 K": 0.129, "300 K": 0.13, "400 K": 0.131, "500 K": 0.131, "600 K": 0.131}}, "dielectric_response": {"method": "Perturbation theory in r²SCAN+rVV10 by our DFT code, on one shifted k-point, with the ions' part from the harmonic modes at Γ. One soft mode can dominate that part in a cell.", "known_error": "These weren't checked against measurements, and defect levels in a quenched cell's gap can inflate them. In 99 chalcogenide cells the electronic constant was a median 6% above that of a method in VASP, and the static one 9%. In this cell, the program warned that the k-points may be too few for this response.", "electronic_dielectric_constant": 10.8, "static_dielectric_constant": 15.1, "mean_born_charges_e": {"As": 0.66, "Ge": 2.12, "Se": -1.56, "Te": -0.98}}, "run_times": ["r²SCAN+rVV10 relaxation, perturbation theory with a field and Allen–Feldman sums in our DFT code (100 atoms): 1,194 s on 16 vCPUs (AMD EPYC)."]}